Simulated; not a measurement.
{"formula": "HfCr6Ga6", "space_group": "Imm2", "property": "magnetic ground state among collinear orders", "method": {"name": "r²SCAN", "program": "dft", "known_error": "On metals of V to Ni other than oxides and halides in our tests, it told rightly whether a magnet has a net moment or is an antiferromagnet in 82 of 96, made strong magnets' net moments 14% too large on average, and gave moments to 13 of 22 that have no magnetic order. Its competing phases and elements may have used any of our builds. Put on one zero, their energies agreed within 0.13 meV per atom in nine of ten, but about one magnetic run in fifty ended in another state."}, "notes": ["The moments are spins alone, and a site's is that within a sphere whose radius is about 0.4 of its atom's shortest bond.", "A label such as Cr1 counts that element's sites, in the structure's order.", "The values with spin–orbit coupling rest on a further run, with no atom moved and the spins started along c. All the others leave it out.", "r²SCAN puts the magnetic metals Cr, Fe and Co too low in energy beside many of their compounds, so one that has been made can seem unstable, most of all where that element is among its competing phases.", "Plain r²SCAN's moments in the antiferromagnetic metals that we tested were about right where the measured ones are large, but 1 to 2 μB too high where those are about 2 μB or less. Plain r²SCAN also gives moments, small or large, to many metals that have no magnetic order.", "r²SCAN's large moments on Cr made several metals' volumes over 5% too large in our tests."], "caution": "Some of these results are doubtful; see the notes after them.", "values": {"magnetic_order": "antiferromagnetic", "kind_of_order_is_decided_in_this_method": true, "net_moment_μB_per_formula_unit": 0.0, "site_moments_μB": {"Hf": [0.11, -0.11], "Cr1": [2.74, -2.74], "Cr2": [2.73, -2.73], "Ga3": [0.04, -0.04]}, "with_spin_orbit": {"sizes_of_spin_moments_μB": {"Cr": 2.74}}, "without_it_on_the_same_k_points": {"sizes_of_spin_moments_μB": {"Cr": 2.74}}, "list_of_orders": [{"order": "spins opposed in all of the Cr1–Cr2 pairs at 2.55 Å, none of the Cr1–Cr1 pairs at 4.21 Å and none of the Cr2–Cr2 pairs at 4.30 Å", "energy_meV_per_magnetic_atom": -482}, {"order": "spins opposed in all of the Cr1–Cr2 pairs at 2.55 Å, all of the Cr1–Cr1 pairs at 4.21 Å and all of the Cr2–Cr2 pairs at 4.30 Å", "energy_meV_per_magnetic_atom": -443}, {"order": "spins opposed in 3/4 of the Cr1–Cr2 pairs at 2.55 Å, none of the Cr1–Cr1 pairs at 4.21 Å and none of the Cr2–Cr2 pairs at 4.30 Å", "energy_meV_per_magnetic_atom": -426}, {"order": "the ground state's order (spins opposed in half of the Cr1–Cr2 pairs at 2.55 Å, none of the Cr1–Cr1 pairs at 4.21 Å and none of the Cr2–Cr2 pairs at 4.30 Å)", "energy_meV_per_magnetic_atom": -379}, {"order": "parallel spins", "energy_meV_per_magnetic_atom": 0}]}, "structure": {"cell": {"a": 8.618, "b": 8.987, "c": 5.204}, "sites": [["Hf", "2a", 0, 0, 0], ["Cr", "4c", 0.244, 0, 0.4614], ["Cr", "8e", 0.2439, 0.2591, 0.7597], ["Ga", "4c", 0.3313, 0, 0.9713], ["Ga", "4d", 0, 0.168, 0.4964], ["Ga", "4d", 0, 0.3391, 0.0332]], "relaxed_in": "r²SCAN", "starting_structure": "a calculated one from the Alexandria database"}, "ground_state": {"method": "r²SCAN", "program": "dft", "energy_above_hull_meV_per_atom": 97}, "notes_on_the_results": {"notes": ["By their coarse meshes of k-points, the list's energies can be several meV off.", "The crystal's relaxation began in space group Immm with 13 atoms in the primitive cell, and didn't keep that symmetry.", "Spins are opposed in all of the Cr1–Cr2 pairs at 2.41 Å and in all of the Cr2–Cr2 pairs at 2.61 Å. The spins form (001) layers 1.1 to 1.6 Å apart, two up and two down.", "This is the lowest state found from 38 collinear starts. The list's distances and energies, per Cr, are from rougher runs with fewer k-points, on one structure from earlier in the search, far from the final one. With the two compared states relaxed and with the full k-points, this state lies 183 meV per Cr below parallel spins. The order that is lowest in the list ends 35 meV per Cr above this one. The list leaves out further states, from −316 up."]}}